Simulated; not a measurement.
{"formula": "CeIrSb", "space_group": "Pnma", "property": "Mössbauer parameters", "of": {"nucleus": "121Sb"}, "method": {"name": "r²SCAN", "program": "dft", "known_error": "In our tests its isomer shifts missed 16 measured ones by 0.5 mm/s on average, and its quadrupole couplings missed 83 measured ones of various elements, three of them Sb's, by 10% in the median."}, "notes": ["The parameters are for atoms at rest. Velocities are for the γ ray of 37.13 keV. The coupling is eQVzz, for the ground level's tabulated quadrupole moment Q of −543 mb (Stone, IAEA, INDC(NDS)-0833, 2021).", "The hyperfine field rests on the calculated magnetic order, leaves out its orbital and dipolar parts, and isn't given as a value. At Sb in Pd₂MnSb it was 15% too large (Phys. Rev. C 13, OSTI 7362589).", "The isomer shift is against InSb, from the density at the nucleus by a straight line that is fitted to the measured shifts of 16 sites. In our tests that line put InSb itself at +0.47 mm/s, and not at zero. How well it ranks similar crystals hasn't been tested.", "Spin–orbit coupling is left out, which can move the gradients at and beside Ce, Ir and Sb. In our tests it moved some heavy elements' by next to nothing, and Bi's in Bi₂Se₃ by over half.", "The gradients are those of the magnetic state, whose order, uneven filling of the orbitals or slight distortion can give a site a gradient or an asymmetry that the structure's symmetry forbids.", "The remaining notes are on the crystal's structure and ground state.", "r²SCAN leaves the 4f electron of trivalent Ce at the Fermi level, which can make an insulator a metal. A partly filled 4f shell has several states in r²SCAN, and a calculation can end in one that is up to 0.1 eV per atom above the lowest.", "r²SCAN can give a metal moments that are too large, or that the real one lacks, and can choose the wrong order."], "values": {"sites": {"Sb": {"isomer_shift_mm_per_s": 1.89, "quadrupole_coupling_mm_per_s": -2.68, "Vzz_1e21_V_per_m2": 6.12, "asymmetry": 0.1, "Vzz_axis": "at 77° to its shortest bond (to Ir)", "contact_hyperfine_field_T": null}}}, "structure": {"cell": {"a": 7.389, "b": 4.598, "c": 7.914}, "sites": [["Ce", "4c", 0.0147, 0.25, 0.1942], ["Ir", "4c", 0.2897, 0.25, 0.9132], ["Sb", "4c", 0.1758, 0.25, 0.5875]], "relaxed_in": "r²SCAN", "starting_structure": "a calculated one from the Materials Project"}, "ground_state": {"method": "r²SCAN", "program": "dft", "energy_above_hull_meV_per_atom": 0, "magnetic_order": "antiferromagnetic"}, "notes_on_the_results": {"notes": ["At Sb the calculation gives a contact hyperfine field of size 0.1 to 1.8 T.", "By Löwdin's projections, Sb's valence shell holds 1.49 s and 3.48 p electrons, of which the p orbital along the axis of Vzz holds 1.14 electrons, and the two across it 1.17 each on average. These counts move charge from anions to cations, so they compare only between sites with like neighbours, and to about 0.03 electron. In our tests an imbalance of under 0.2 electron followed the gradient poorly. In a few test crystals an s electron was worth about −19 mm/s of shift, and a p electron +1."]}, "run_times": {"this_property": ["r²SCAN single point with electric field gradients, with its SCF unconverged (24 atoms, 360 k-points, spin-polarised): 11 min on 32 vCPUs (AMD EPYC).", "r²SCAN single point with electric field gradients (24 atoms, 360 k-points, spin-polarised): 5.3 min on 32 vCPUs (AMD EPYC).", "r²SCAN single point with electric field gradients (24 atoms, 180 k-points, spin-polarised): 13 min on 16 vCPUs (AMD EPYC).", "r²SCAN single point (24 atoms, 180 k-points, spin-polarised): 14 min on 16 vCPUs (AMD EPYC).", "Together these used 16 vCPU-hours."]}}